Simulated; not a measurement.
{"formula": "Mo2Ni3Pt3", "space_group": "Immm", "property": "plasma frequency and Fermi velocity", "method": {"name": "r²SCAN", "program": "The DFT code and BoltzTraP2 26.3.1", "known_error": "In our tests on 28 metals, its plasma frequencies missed the measured ones by 13% in the median and were mostly too high, most of all in the magnets Fe and FeSn, at 1.7 and 2.6 times the measured."}, "notes": ["These are the figures of the magnetic order that is given, and can change much with that order.", "The remaining notes are on the crystal's structure and ground state.", "r²SCAN can give a metal moments that are too large, or that the real one lacks, and can choose the wrong order."], "caution": "Some of these results are doubtful; see the notes after them.", "values": {"plasma_frequency_eV": null, "rms_fermi_velocity_1e5_m_per_s": null, "resistivity_times_mean_free_path_1e-16_ohm_m2": null, "spin_polarisation_of_current_percent": null}, "structure": {"cell": {"a": 3.665, "b": 3.788, "c": 15.659}, "sites": [["Mo", "4i", 0, 0, 0.2493], ["Ni", "2a", 0, 0, 0], ["Ni", "4j", 0.5, 0, 0.3747], ["Pt", "2c", 0.5, 0.5, 0], ["Pt", "4j", 0.5, 0, 0.1238]], "relaxed_in": "r²SCAN", "starting_structure": "a calculated one from the Alexandria database"}, "ground_state": {"method": "r²SCAN", "program": "dft", "energy_above_hull_meV_per_atom": 86, "magnetic_order": "ferrimagnetic", "kind_of_order_is_decided_in_this_method": false}, "notes_on_the_results": {"notes": ["The sums over the Fermi surface are at 300 K, without spin–orbit coupling. The plasma frequency is Drude's, unscreened. All electrons are taken to have one mean free path λ, which isn't calculated. Correlations that make electrons heavier are left out. The figures below failed a check, so they are only a guide, and aren't given as values.", "The plasma frequency is 5.22 eV along b, 4.83 along a and 4.06 along c, with a root mean square of 4.73. The root-mean-square velocity is 3.83 × 10⁵ m/s.", "The resistivity times λ is 8.11 × 10⁻¹⁶ Ω m² along b, 9.10 along a and 12.4 along c, with a harmonic mean of 9.56.", "The mean plasma frequency is 3.16 eV for the majority spin and 3.52 eV for the minority spin, which add in squares. In these sums the two spins have 0.35 and 0.44 states per eV and atom, with root-mean-square velocities of 3.82 and 3.85 × 10⁵ m/s. With one relaxation time, the current's spin polarisation is 11%, in favour of the minority spin.", "These figures aren't quite converged: between the two densest k-meshes that were used, the lowest, the middle and the highest plasma frequency differ by 0.06, 0.20 and 0.23 eV, and their root mean square by 4%.", "These figures fail our check of the slopes at some points, where the interpolated ones are about 8% too shallow.", "The remaining notes are on the crystal's structure and ground state.", "The magnetic order is undecided, since the lowest states are too close to rank with confidence."]}, "run_times": {"this_property": ["r²SCAN single point with band energies, 35 runs (16 atoms, 400 k-points, spin-polarised): from 43 s (bands at 262 k-points) to 3.2 min (bands at 322 k-points) on 16 vCPUs, summing to 52 min.", "BoltzTraP2, band interpolation and Boltzmann transport, 4 runs (16 atoms): from 5 s (24 bands, 112 irreducible k-points) to 26 s (25 bands, 2,018 irreducible k-points) on 4 vCPUs (AMD EPYC), summing to 45 s.", "BoltzTraP2, band interpolation and Boltzmann transport (16 atoms, 25 bands, 6,132 irreducible k-points): 93 s on 32 vCPUs (AMD EPYC).", "Together these used 15 vCPU-hours."]}}